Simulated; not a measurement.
{"formula": "YSc3O6", "space_group": "P2_1/m", "property": "band gap's change with temperature", "method": {"name": "the non-adiabatic theory of Allen, Heine and Cardona, with r²SCAN's electrons and harmonic phonons from displaced atoms in a supercell, and a learned potential's thermal expansion", "program": "VASP 6.6.1, with our DFT code for the Born charges, the electronic permittivity and the expansion's effect on the gap; UPET 0.3.1 for the learned potentials; phonopy 4.13.0 to test the phonons; and our own scripts for the force constants, the longest polar waves, Fröhlich's estimate and the expansion", "known_error": "In our tests on tetrahedral group IV, III–V and II–VI semiconductors, 12 slopes near 300 K were typically 12% off measurement, mostly too gentle, and 15 zero-point shifts 40% off (most against the values in Miglio et al., arXiv:2011.12765), mostly too large in size, but other crystals may err far more: in LiH the method missed nearly all of the gap's measured fall from 0 to 300 K."}, "notes": ["Each shift, and each change of the cell, is from the static crystal, whose atoms are at rest. A band edge's shift is positive upward in energy. The edges' wave vectors are the ground state's, and a real or warm crystal may order its valleys otherwise. Excitons, spin–orbit coupling and the phonons' anharmonicity are left out.", "The thermal expansion is by the quasi-harmonic approximation to first order, in the learned potential PET-OMAD, on a structure that the potential relaxed and DFT didn't. Its strains are put on the cell that is given, and DFT gives their effect on the gap.", "Such potentials' expansions are typically 10 to 20% off measurement, and sometimes far more, and they often err on which axis expands more.", "The phonons were calculated in one supercell, of 60 atoms and with one wave vector for its electrons, and interpolated to a mesh of 10×22×8, with a correction for longer polar waves.", "A broadening of the levels by 20 meV leaves the polar phonons' part of the slope unsure by about 20%, and usually too steep.", "Fröhlich's binding, αħω, is what the field of the polar phonons alone would give a carrier at its band edge, and is only for comparison. Its mass is the square of the mean of √m over directions and over the edge's bands, a polar phonon's energy from the edge.", "The gap at 300 K is the ground state's gap plus the shift, so it has that gap's error.", "The remaining notes are on the crystal's structure and ground state.", "The gap in r²SCAN is typically 20 to 30% too narrow, by our tests."], "values": {"slope_at_300_K_meV_per_K": -0.23, "zero_point_shift_meV": -394, "shift_at_300_K_meV": -414, "change_from_0_to_300_K_meV": -20, "band_gap_at_300_K_in_r²SCAN_eV": 2.78, "by_vibrations_at_a_fixed_lattice": {"slope_at_300_K_meV_per_K": -0.25, "zero_point_shift_meV": -400, "shift_at_300_K_meV": -425}, "by_thermal_expansion": {"slope_at_300_K_meV_per_K": 0.03, "zero_point_shift_meV": 6, "shift_at_300_K_meV": 12}, "valence_edge_at_a_fixed_lattice": {"at": "Γ", "slope_at_300_K_meV_per_K": 0.17, "zero_point_shift_meV": 226, "shift_at_300_K_meV": 245}, "conduction_edge_at_a_fixed_lattice": {"at": "Γ", "slope_at_300_K_meV_per_K": -0.08, "zero_point_shift_meV": -174, "shift_at_300_K_meV": -180}, "frohlich_coupling": {"hole": 2.8, "electron": 2.3}, "frohlich_binding_meV": {"hole": 226, "electron": 185}, "frohlich_mass_m_e": {"hole": 1.6, "electron": 1.1}, "mean_electronic_permittivity": 4.5, "mean_static_permittivity": 18.9, "mean_polar_phonon_meV": 81, "mean_phonon_meV": 45, "rms_displacement_along_one_axis_pm": {"O": {"0 K": 5.3, "300 K": 7.0}, "Sc": {"0 K": 4.0, "300 K": 6.3}, "Y": {"0 K": 3.4, "300 K": 6.1}}, "volume_change_in_a_learned_potential_percent": {"0 K": 0.82, "300 K": 1.29}, "axes_change_at_300_K_in_a_learned_potential_percent": {"a": 0.4, "b": 0.49, "c": 0.38}}, "structure": {"cell": {"a": 8.65, "b": 3.183, "c": 8.791, "beta": 108.04}, "sites": [["Y", "2e", 0.0567, 0.25, 0.1948], ["Sc", "2e", 0.1676, 0.25, 0.5907], ["Sc", "2e", 0.4519, 0.25, 0.3308], ["Sc", "2e", 0.677, 0.25, 0.0091], ["O", "2e", 0.1179, 0.25, 0.9559], ["O", "2e", 0.3975, 0.25, 0.5584], ["O", "2e", 0.465, 0.25, 0.102], ["O", "2e", 0.7219, 0.25, 0.7703], ["O", "2e", 0.7949, 0.25, 0.2573], ["O", "2e", 0.9243, 0.25, 0.5924]], "relaxed_in": "r²SCAN", "starting_structure": "a calculated one from the Alexandria database"}, "ground_state": {"method": "r²SCAN", "program": "our DFT code", "energy_above_hull_meV_per_atom": 42, "band_gap_eV": 3.19, "magnetic_order": "none"}, "notes_on_the_results": {"notes": ["A second learned potential, PET-MAD, gives its own expansion, likewise of a structure that it relaxed, which moves the gap by +8 meV at 0 K and +13 meV at 300 K, with a slope of +0.031 meV/K.", "Halving that mesh moves the shifts at 0 and 300 K by 10 and 13 meV, and the slope by 0.04 meV/K.", "In VASP's runs for the vibrations, the gap between the wave vectors of the ground state's edges is 3.18 eV before any shift."]}, "run_times": {"this_property": ["Our DFT code, r²SCAN single point (20 atoms, 48 k-points): 11 s on 4 vCPUs (Intel Xeon 6975P-C).", "Our DFT code, r²SCAN single point, 7 runs (20 atoms, 180 k-points): 8 to 17 s each on 16 vCPUs (AMD EPYC), summing to 86 s.", "Our DFT code, r²SCAN DFPT permittivity and Born charges with their ground state (20 atoms, 48 k-points, further k-points of its own for the field's response): 3 s on one H100 GPU.", "The learned potential PET-OMAD, relaxation, and quasi-harmonic phonons in supercells (20-atom unit cell): 4.6 min on 16 vCPUs (AMD EPYC).", "Our DFT code, r²SCAN single point with band energies, 7 runs (20 atoms, 48 k-points, bands at 55 k-points): 8 to 12 s each on 16 vCPUs (AMD EPYC), summing to 68 s.", "The learned potential PET-MAD, relaxation, and quasi-harmonic phonons in supercells (20-atom unit cell): 4.6 min on 16 vCPUs (AMD EPYC)."]}}